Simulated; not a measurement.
{"formula": "CuAuGa2O4", "space_group": "P-6m2", "property": "point defect", "of": {"defect": "O vacancy", "site": ["O", "2h", "1/3", "2/3", 0.3236]}, "method": {"name": "HSE06 supercell at one k-point, with the atoms held where r²SCAN left them after a search in PBEsol, and corrected for its size", "program": "VASP 6.6.1, with our DFT code for the band gap and the permittivities, and pydefect 0.10.1 for the correction", "known_error": "Seven anion vacancies' levels were 0.5 eV from measured ones on average."}, "notes": ["Only the nearest neighbours are listed, so longer bonds may be left out.", "The remaining notes are on the crystal's structure and ground state.", "r²SCAN binds monovalent Cu in oxides too weakly against divalent Cu and the metal, by about 0.1 eV for each Cu atom in our test against measurement. So it makes Cu₂O unstable against CuO and Cu, though the real one is stable.", "r²SCAN puts Cu's and Ag's filled d levels too high, so such a compound's gap is typically 0.8 to 1.5 eV too narrow, and can close."], "caution": "Some of these results are doubtful; see the notes after them.", "structure": {"cell": {"a": 2.986, "c": 11.879}, "sites": [["Cu", "1a", 0, 0, 0], ["Au", "1d", "1/3", "2/3", 0.5], ["Ga", "2i", "2/3", "1/3", 0.2402], ["O", "2g", 0, 0, 0.1556], ["O", "2h", "1/3", "2/3", 0.3236]], "relaxed_in": "r²SCAN", "starting_structure": "a calculated one from the Open Quantum Materials Database"}, "values": {"host_band_gap_eV": 1.49, "stable_charges": [0], "further_charges_may_be_stable": true, "transition_levels": []}, "ground_state": {"method": "r²SCAN", "program": "our DFT code", "energy_above_hull_meV_per_atom": 77, "magnetic_order": "none"}, "notes_on_the_results": {"notes": ["Charges from +2 to 0 were calculated, in a supercell of 96 atoms whose images lie 10.3 Å apart. There, at one mean-value k-point, away from Γ, VASP relaxed seven defect structures with PBEsol, and then, with r²SCAN, the best at each charge that the defect held. A relaxation stops, often at its first step in the second functional, once it is predicted to gain under 4 meV more in the first or 8 meV in the second, and that gain is counted. One that runs out of steps may have up to 50 meV left. The size correction (after Kumagai and Oba) uses a static permittivity of 8.1 to 12.3 by axis. Of two sites it is on the one that is lowest at a charge of +2, by 1.24 eV in PBEsol. Its other charges were started only there, and on another site its levels may differ.", "VASP then ran HSE06 on one of the defect's structures and on the perfect cell, with the atoms held. Those are the states that were stable in r²SCAN or might become so, and the hybrid hasn't tested any other charge. The valence-band top is the perfect cell's highest level, moved by r²SCAN's step from its k-point to the true top, and the gap of 1.5 eV is HSE06's by our DFT code. These values leave out spin–orbit coupling, which narrows the ground state's gap by 0.09 eV.", "The defect is neutral at every Fermi level, with no level found in the gap. No positive state was found to be stable in the gap. No negative state was found to be stable in the gap.", "Counting from the valence-band top, the study from r²SCAN's energies, in the same gap, has no level in the gap.", "At a charge of 0, one Au atom nearby moves 1.1 Å towards the site, and then has 3 Ga at 2.63 Å, 6 Au at 3.14 Å and 7 O at 3.17 to 3.19 Å.", "No run was made at a negative charge, since the search stops where PBEsol shows no level of the defect's own for more electrons, so such a state isn't ruled out."]}, "run_times": {"this_property": ["Our DFT code, r²SCAN single point (8 atoms, 128 k-points): 10 s on 4 vCPUs (Intel Xeon).", "Our DFT code, HSE06 single point with band energies (8 atoms, 243 k-points, bands at 2 k-points): 48 s on 16 vCPUs (Intel Xeon).", "Our DFT code, r²SCAN single point with band energies (8 atoms, 300 k-points, bands at 4 k-points): 9 s on 4 vCPUs (Intel Xeon).", "Our DFT code, r²SCAN DFPT Γ-point phonons, permittivity and Born charges with their ground state (8 atoms, 243 k-points, further k-points of its own for the field's response): 52 s on 16 vCPUs (Intel Xeon).", "pydefect, finite-size charge corrections, 4 runs: 2 s each on 4 vCPUs (AMD EPYC), summing to 8 s.", "Its runs, timed or not, include those on the perfect crystal, and the semilocal search for the defect's structures."]}}